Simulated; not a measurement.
{"formula": "KLiTcBr6", "space_group": "P-31c", "property": "refractive index and optical absorption", "method": {"name": "r²SCAN+rVV10 by independent particles, moved to HSE06's gap, without excitons, local fields, phonons or spin–orbit coupling", "program": "dft", "known_error": "We have no test on magnets, and in our tests on 54 other crystals with direct gaps over 1.2 eV, it missed the refractive index measured below the gap by 3% on average."}, "notes": ["In a magnet one shift for all transitions is crude, and those within an ion's own shell, which colour many such crystals, are missing.", "The onsets share the error of HSE06's gap. In our one test on a magnet of a 4d or 5d metal HSE06's gap was about 2 eV wider than the measured one, and in 44 magnetic insulators of 3d metals it missed by 0.7 eV on average.", "The remaining notes are on the crystal's structure and ground state.", "Without a U, the gap in r²SCAN+rVV10 of a compound with moments on an open d shell can be several times too narrow.", "r²SCAN+rVV10 can choose the wrong magnetic order, or give one to a crystal that really has none."], "caution": "Some of these results are doubtful; see the notes after them.", "values": {"refractive_index_at_long_wavelengths": 1.99, "electronic_permittivity": 3.96, "refractive_index_at_589_nm": 2.12, "refractive_index_at_589_nm_by_polarisation": {"across c": 2.14, "along c": 2.08}, "birefringence_at_long_wavelengths": 0.032, "birefringence_at_589_nm": 0.054, "abbe_number": 8.2, "onset_of_direct_absorption_at_1_per_μm_eV": 2.92, "onset_above_band_gap_eV": 0.05, "onset_of_direct_absorption_at_10_per_μm_eV": 3.06, "direct_absorption_at_589_nm_per_μm": 0, "efficiency_of_an_ideal_solar_cell_0.5_μm_thick_by_direct_absorption_percent": 5.5}, "structure": {"cell": {"a": 6.772, "c": 13.912}, "sites": [["K", "2b", 0, 0, 0], ["Li", "2c", "1/3", "2/3", 0.25], ["Tc", "2d", "2/3", "1/3", 0.25], ["Br", "12i", 0.0187, 0.3768, 0.6447]], "relaxed_in": "r²SCAN+rVV10", "starting_structure": "a calculated one from the Alexandria database"}, "ground_state": {"method": "r²SCAN+rVV10", "program": "dft", "energy_above_hull_meV_per_atom": 52, "magnetic_order": "antiferromagnetic"}, "notes_on_the_results": {"notes": ["Every transition is moved up by 0.95 eV, which makes the least direct gap 2.87 eV, as in HSE06. That is also its band gap.", "The transition across r²SCAN+rVV10's least direct gap is weak: its Kane energy 2|p|²/m is 0.01 eV, as a mean over polarisations (0.01 across c and 0.02 along c). The first transition at that point whose mean Kane energy is 1 eV or more lies 1.12 eV higher.", "The polarisations' onsets lie close together: their spread, from where one reaches 1 per μm to where all do, is 0.03 eV.", "Up to 10 eV, the mean ε₂, smoothed by 0.1 eV, has 7 peaks, of which the lowest in energy and the most prominent are 4.3 at 3.9 eV, 3.6 at 4.6 eV, 3.9 at 5.9 eV and 3.5 at 6.6 eV.", "Sunlight (AM1.5G) offers 2.6 mA/cm² above the band gap of 2.87 eV, of which a film 500 nm thick on a mirror, with no reflection at its front, absorbs 2.3. With only the radiative loss of a perfect absorber with that gap, a film's efficiency would be 5.5%.", "The order of its spins splits polarisations that the given structure makes alike, so the spread of the onsets is unsure, and the birefringence may owe something to that order."]}, "run_times": {"this_property": ["HSE06 single point with band energies (36 atoms, 6 k-points, bands at 7 k-points, spin-polarised): 2.5 min on 32 vCPUs (Intel Xeon).", "r²SCAN+rVV10 single point with independent-particle optics (36 atoms, 54 k-points, 350 bands, k·p interpolation between the k-points, spin-polarised): 5.4 min on 16 vCPUs (Intel Xeon).", "r²SCAN+rVV10 single point with independent-particle optics (36 atoms, 54 k-points, 1 k-point for the optics, 88 empty bands, spin-polarised): 3.4 min on 16 vCPUs (Intel Xeon).", "Together these used 3.7 vCPU-hours."]}}